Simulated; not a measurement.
{"formula": "LiRu2O4", "space_group": "Pnma", "property": "plasma frequency and Fermi velocity", "method": {"name": "r²SCAN", "program": "The DFT code and BoltzTraP2 26.3.1", "known_error": "In our tests on 28 metals, its plasma frequencies missed the measured ones by 13% in the median and were mostly too high, most of all in the magnets Fe and FeSn, at 1.7 and 2.6 times the measured."}, "notes": ["BoltzTraP2 interpolated the bands from 336 irreducible k-points. The sums over the Fermi surface are at 300 K, without spin–orbit coupling. The plasma frequency is Drude's, unscreened. All electrons are taken to have one mean free path λ, which isn't calculated. Correlations that make electrons heavier are left out.", "These are the figures of the magnetic order that is given, and can change much with that order.", "The remaining notes are on the crystal's structure and ground state.", "Without a U, r²SCAN can turn an insulating oxide or halide with moments into a metal.", "r²SCAN can give a metal moments that are too large, or that the real one lacks, and can choose the wrong order."], "caution": "The crystal's structure or ground state is in some doubt; see the notes after the results.", "structure": {"cell": {"a": 9.257, "b": 2.752, "c": 11.114}, "sites": [["Li", "4c", 0.2508, 0.25, 0.1061], ["Ru", "4c", 0.0602, 0.25, 0.3812], ["Ru", "4c", 0.0836, 0.25, 0.8931], ["O", "4c", 0.0931, 0.25, 0.5633], ["O", "4c", 0.2913, 0.25, 0.8401], ["O", "4c", 0.3828, 0.25, 0.5296], ["O", "4c", 0.4736, 0.25, 0.277]], "relaxed_in": "r²SCAN", "starting_structure": "a calculated one from the Materials Project"}, "values": {"plasma_frequency_eV": 2.05, "rms_fermi_velocity_1e5_m_per_s": 2.21, "resistivity_times_mean_free_path_1e-16_ohm_m2": 30.1, "lowest_plasma_frequency_eV": 0.5, "highest_plasma_frequency_eV": 3.35, "resistivity_times_mean_free_path_along_best_axis_1e-16_ohm_m2": 12.2, "resistivity_times_mean_free_path_along_worst_axis_1e-16_ohm_m2": 312}, "ground_state": {"method": "r²SCAN", "program": "dft", "energy_above_hull_meV_per_atom": 74, "magnetic_order": "antiferromagnetic", "kind_of_order_is_decided_in_this_method": false}, "notes_on_the_results": {"notes": ["The plasma frequency is 3.35 eV along b, 1.02 along a and 0.50 along c, with a root mean square of 2.05. On their own k-mesh, these sums have 0.33 states per eV and atom at the Fermi level.", "The resistivity times λ is 12.2 × 10⁻¹⁶ Ω m² along b, 69.8 along a and 312 along c, with a harmonic mean of 30.1.", "The remaining notes are on the crystal's structure and ground state.", "Another structure of this formula, one built by analogy with a form of LiFe₂O₄, in space group P6_3mc, lies 46 meV per atom below the crystal.", "The magnetic order is undecided, since the lowest states are too close to rank with confidence.", "The ground state leaves out spin–orbit coupling, which is strong on Ru, and can change or remove the moments, and with them the order and any gap."]}, "run_times": {"this_property": ["r²SCAN single point with band energies, 5 runs (28 atoms, 312 k-points, spin-polarised): from 76 s (bands at 60 k-points) to 4.3 min (bands at 320 k-points) on 16 vCPUs (AMD EPYC), summing to 13 min.", "BoltzTraP2, band interpolation and Boltzmann transport, 3 runs (28 atoms): from 5 s (26 bands, 60 irreducible k-points) to 7 s (28 bands, 336 irreducible k-points) on 4 vCPUs (AMD EPYC), summing to 18 s.", "Together these used 3.4 vCPU-hours."]}}